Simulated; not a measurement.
{"formula": "MnIrO4", "space_group": "Cmmm", "property": "relaxed structure and formation energy", "method": {"name": "r²SCAN+U (U = 1.7 eV on Mn)", "program": "Our DFT code, and our DFT code for spin–orbit coupling, in r²SCAN's locally collinear form", "known_error": "On oxides and halides with a U in our tests, it missed measured formation enthalpies by 0.03 eV per atom and volumes by 1% on average. Its competing phases and elements may have used any of our builds. Put on one zero, their energies agreed within 0.13 meV per atom in nine of ten, but about one magnetic run in fifty ended in another state."}, "notes": ["A learned potential took the relaxation's first steps, and DFT finished it. No distortion of lower symmetry was looked for, except any that an order of spins or orbitals brings, so the crystal may be unstable against one.", "The values with spin–orbit coupling rest on a further run, with no atom moved and the spins started along c. All the others leave it out. In our tests on six compounds, our DFT code and VASP differed by 0.01 eV per atom on average in the coupling's effect on the formation energy.", "The hull is built from a list of measured and predicted phases of these elements, in the same method. Most of those were relaxed by a learned potential and then loosely by DFT, which in a few left the potential's cell as it was.", "The energies of the metals with a U, and of O₂, F₂ and Cl₂, each have a shift that is fitted to measured formation enthalpies.", "The states at the Fermi level are averaged over about 0.1 eV.", "A label such as O1 counts that element's sites, in the structure's order.", "The formation energy is relative to Mn's fitted energy, fcc Ir and O₂'s fitted energy.", "The magnetic orders were compared without spin–orbit coupling, which is strong on Ir, and can change which is lowest.", "r²SCAN+U can choose the wrong magnetic order, or give one to a crystal that really has none."], "caution": "Some of these results are doubtful; see the notes after them.", "structure": {"cell": {"a": 6.291, "b": 6.27, "c": 3.113}, "sites": [["Mn", "2a", 0, 0, 0], ["Ir", "2c", 0.5, 0, 0.5], ["O", "4h", 0.1954, 0, 0.5], ["O", "4i", 0, 0.3034, 0]], "relaxed_in": "r²SCAN+U (U = 1.7 eV on Mn)", "before_relaxation": {"source": "a calculated one from the Open Quantum Materials Database", "space_group": "Cmmm", "cell": {"a": 6.321, "b": 6.331, "c": 3.139}, "sites": [["Mn", "2a", 0, 0, 0], ["Ir", "2c", 0.5, 0, 0.5], ["O", "4h", 0.1969, 0, 0.5], ["O", "4i", 0, 0.3052, 0]]}}, "values": {"formation_energy_eV_per_atom": -1.43, "energy_above_hull_meV_per_atom": 11, "band_gap_eV": 0.0, "states_at_fermi_level_per_eV_per_atom": 0.21, "unenhanced_sommerfeld_coefficient_mJ_per_K2_per_mol_of_atoms": 0.49, "density_g_per_cm3": 8.42, "volume_Å3_per_atom": 10.23, "magnetic_order": "ferrimagnetic", "kind_of_order_is_decided_in_this_method": true, "net_moment_μB_per_formula_unit": 2.13, "formation_energy_with_spin_orbit_eV_per_atom": -1.445, "band_gap_with_spin_orbit_eV": 0.0, "states_at_fermi_level_with_spin_orbit_per_eV_per_atom": 0.23, "dimensions_of_bonding": 3, "is_polar": false, "nearest_neighbours_Å": {"Mn–O": 1.9, "Ir–O": 1.92}, "neighbours": {"Mn": "6 O (2 at 1.90 and 4 at 1.98 Å) [MnO₆ octahedron, angles 77 to 103°]", "Ir": "6 O (2 at 1.92 and 4 at 1.99 Å) [IrO₆ octahedron, angles 77 to 103°]", "O1": "1 Ir at 1.92 Å and 2 Mn at 1.98 Å", "O2": "1 Mn at 1.90 Å and 2 Ir at 1.99 Å"}, "shortest_distances_of_other_pairs_Å": {"Mn–Mn": 3.11, "Ir–Ir": 3.11, "Mn–Ir": 3.5}, "lowest_mixture_of_other_formulas": [{"formula": "IrO2", "space_group": "P4_2/mnm", "share_of_atoms": 0.5, "formation_energy_eV_per_atom": -1.048, "structure_is_from": "the Materials Project"}, {"formula": "MnO2", "space_group": "P4_2/mnm", "share_of_atoms": 0.5, "formation_energy_eV_per_atom": -1.836, "structure_is_from": "the Materials Project"}], "energy_above_that_mixture_meV_per_atom": 11}, "notes_on_the_results": {"notes": ["Through its 6 O, Mn shares edges with 2 Mn, and corners with 8 Ir. Through its 6 O, Ir shares edges with 2 Ir, and corners with 8 Mn.", "Another structure of this formula, one from Alexandria in space group I4_1md, lies 5 meV per atom above the crystal, which counts as a tie, and has nearly the same volume.", "The relaxed crystal is itself among the listed phases, one built by analogy with a form of CrIrO₄.", "Occupations of the d shells' natural orbitals, out of 1 for each spin, with U = 1.7 eV on Mn: Mn, majority 0.99, 0.98 × 2, 0.79, 0.51 and minority 0.25, 0.22, 0.12, 0.09, 0.05.", "The electrons with a U may settle in several states, and this is the lowest that a search found in this cell.", "It has no gap, as the valence and conduction bands overlap, by at least 0.68 eV.", "With spin–orbit coupling it has no gap, as the valence and conduction bands, of both spins together, overlap by at least 0.57 eV. Without it there is none, as they overlap by at least 0.68 eV. The two overlaps come from different k-points, so a change in them needn't all be the coupling's.", "The crystal comes out as a metal with its U, which suits insulators: a U favours moments, and an order of charges or orbitals that would open a gap can be missed.", "That build's U acts on slightly different orbitals, and its runs started from the ground state's moments, but not from its filling of the orbitals. Of the runs with and without the coupling, our DFT code warned, as it usually does for a metal with a U, that a state with another order of spins, orbitals or charges may be lower and have a gap.", "With spin–orbit coupling, Ir's spin density can point many ways within each atom, and r²SCAN has no unique form for that. The run with it takes the locally collinear form, which follows the spin's direction at each point. The gap and Ir's spin can depend strongly on that choice, and on the code. The projected form, which is our DFT code's default and takes only the spin along one axis, tends to give narrower gaps, and the multicollinear form wider ones. None is known to be the most accurate. We haven't tested this form's energies or densities of states against another code."]}, "run_times": {"relaxation_and_ground_state": ["The learned potential PET-OMat, first guess at the structure, which DFT may not use (6 atoms): 9 s on 4 vCPUs (AMD EPYC).", "Our DFT code, r²SCAN+U single point (6 atoms, 128 k-points, spin-polarised): 75 s on 4 vCPUs (Intel Xeon).", "Our DFT code, r²SCAN+U search for the lowest filling of the orbitals, 2 runs (6 atoms, 54 k-points, spin-polarised, light settings): 6 to 11 s each on 4 vCPUs (Intel Xeon).", "Our DFT code, r²SCAN+U single point, 11 runs (spin-polarised): from 6 s (6 atoms, 72 k-points, light settings) to 63 s (12 atoms, 216 k-points, light settings) on 4 vCPUs (Intel Xeon), summing to 5.0 min.", "Our DFT code, r²SCAN+U single point, 6 runs (spin-polarised): from 6 s (12 atoms, 216 k-points, light settings) to 24 s (24 atoms, 108 k-points, light settings) on 16 vCPUs, summing to 97 s.", "Our DFT code, r²SCAN+U relaxation, 5 runs (spin-polarised): from 12 s (6 atoms, 600 k-points, 4 steps) to 26 s (24 atoms, 144 k-points, 6 steps) on 16 vCPUs, summing to 92 s.", "Our DFT code, r²SCAN+U single point with band energies, 4 runs (6 atoms, 1,440 k-points, spin-polarised): from 10 s (bands at 879 k-points) to 15 s (bands at 878 k-points) on 16 vCPUs, summing to 50 s.", "Our DFT code, r²SCAN+U single point with band energies (6 atoms, 1,440 k-points, bands at 8 k-points, spin-polarised): 79 s on 4 vCPUs (Intel Xeon).", "Our DFT code, r²SCAN+U single point with band energies (6 atoms, 441 k-points, bands at 17 k-points, with the density of states on a finer mesh, spin-polarised): 87 s on 4 vCPUs (Intel Xeon).", "Our DFT code, r²SCAN+U+SOC single point with band energies (6 atoms, 441 k-points, bands at 17 k-points, with a search for the band edges over many further k-points, with the density of states on a finer mesh): 3.3 min on 4 vCPUs (Intel Xeon).", "Together these used 1.9 vCPU-hours."]}}